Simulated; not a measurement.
{"material": "amorphous Y₂O₃", "defect": "Mo in place of Y", "method": "These results are calculated by density functional theory, in the hybrid HSE06 unless a key names another functional. The film is modelled by 6 periodic cells, with no surface, which were chosen from 12 for a low energy and a wide gap. First the learned potential PET-MAD-S 1.6 quenched them from the melt at about 600 K/ps, with springs to keep hot anions from pairing. r²SCAN then aged each by keeping whichever of over 100 local disturbances lowered it, and r²SCAN+rVV10 relaxed it to zero stress. Plain r²SCAN then relaxed its atoms once more. Each site is a random Y atom of a cell. The film only relaxes about the defect, and isn't melted or annealed with it, so an impurity that was there during growth may be bonded otherwise. Our plane-wave PAW DFT code relaxed each charge at fixed volume and spin, first in r²SCAN (500 eV) from distorted starts and from the neighbouring charges' structures, and then in HSE06 (450 eV) from the best of those, at the k-point (¼, ¼, ¼), with Γ too for the band edges. Spin–orbit coupling and zero-point motion are left out. Charged cells have Kumagai and Oba's correction, and vertical levels that of Gake et al., both in our own code, with the film's dielectric constants from perturbation theory in r²SCAN, at Γ in one to three of its cells.", "known_error": "In our tests, mostly on vacancies, H and main-group guests in oxides and nitrides, a site's thermodynamic level in HSE06 moved by 0.05 eV in VASP at the same structures (root mean square), by 0.2 in a cell four times as large, and by 0.2 with 60% more starts, which moved a mean of six sites by 0.1. Most hardly moved, and a few by 1 eV or more. Those starts moved HSE06's vertical levels by 0.4 eV, and formation energies in both HSE06 and r²SCAN by 0.2, apart from two sites in Si₃N₄. Where we compared them, HSE06's gaps of such cells lay from about 1.5 eV under measured ones (SiO₂ and AlN) to about 1 over (Nb₂O₅), so whether a level near an edge is in a real film's gap isn't settled.", "check_against_measurements": "In HSE06, eleven vertical levels in amorphous oxides were 0.9 eV from measured absorption, photoemission and detrapping energies (root mean square), which misses our bar of 0.6, though an absorption also has the attraction that these leave out. The error in a change was 1.2 eV, against 2.1 for predicting none. HSE06's thermodynamic levels in two silicate glasses failed against redox potentials in melts: under 80% of pairs were in order, and changes were worse than predicting none. A melt compensates each charge and these cells don't, and the errors follow the defect's charge, by about 1 eV for each unit.", "definitions": "A level is the Fermi level at which two relaxed charges are equal in energy, whatever barrier lies between them. A vertical level keeps the atoms of its first charge, and has no attraction between electron and hole. Each method's edges are its own highest filled and lowest empty levels of the same cell with nothing added. They can be tail states, and they and the film's own traps can lie on the miscoordinated atoms that a fast quench leaves. U is the level at which a charge gains an electron less that at which it loses one. It is given only at sites where every carrier is on or beside the defect, and the spin on the Mo changes in both steps with no bond between anions made or broken, so its mean needn't be the difference of the mean levels. A carrier counts as spread if under about half of it lies in a sphere of 15 atoms' volume. So small a cell can't hold a shallow, hydrogen-like state. A state with no unpaired electron is spin-restricted. Each method has its own state of each charge, which is the lowest that it found, except that one with a spread carrier has to be 0.7 eV lower to count, and one with a carrier trapped elsewhere 0.5 eV. Charges that weren't tried can be lower, as the film itself can trap further carriers. A bond is any contact within 0.45 Å of the covalent radii's sum that no third atom bridges at over 80°. Formation energies have the Fermi level at the method's own valence edge, and exchange atoms with bcc Mo and hcp Y. They leave out what the glass itself gained, where undoing the defect shows a gain. If the Mo held all the change, its formal valence would be the charge plus 3. An atom's spin or share is that in its Voronoi cell.", "charges_tried": ["+3", "+2", "+1", "0", "−1"], "site": "1 of 6", "place_angstrom": [6.12, 7.79, 1.3], "bonds_of_the_Y_that_was_there_in_r2scan": "O at 2.16, O at 2.19, O at 2.24, O at 2.35, O at 2.35, O at 2.37 Å", "the_host_cells_atoms_by_number_of_bonds_in_r2scan": {"O": {"3": 5, "4": 50, "5": 8}, "Y": {"5": 7, "6": 25, "7": 10}}, "structure_before_relaxing_made_from_the_r2scan_host": {"lattice_angstrom": [[11.447, -0.63, -0.244], [-0.638, 11.466, -0.022], [-0.244, -0.023, 11.673]], "positions_angstrom": {"O1": [-1.3, 8.05, 9.41], "O2": [4.0, 6.81, 1.07], "O3": [8.8, 2.86, 5.85], "O4": [5.78, 7.63, 10.73], "O5": [1.81, 8.59, 10.9], "O6": [0.43, 0.44, 5.36], "O7": [6.65, 5.48, 5.06], "O8": [5.07, 10.52, 9.45], "O9": [8.83, 3.55, 8.6], "O10": [-0.7, 9.16, 1.56], "O11": [3.19, 5.46, 10.07], "O12": [2.24, 10.98, 5.9], "O13": [8.28, -0.29, 6.14], "O14": [6.26, 0.09, 3.66], "O15": [3.52, 0.38, 0.17], "O16": [0.03, 3.44, 5.48], "O17": [-0.06, -0.43, 8.0], "O18": [3.64, 8.21, 5.31], "O19": [1.57, 3.21, 3.0], "O20": [1.84, 8.87, 2.62], "O21": [0.8, 0.23, 2.47], "O22": [4.72, 2.77, 2.0], "O23": [3.01, 5.08, 6.77], "O24": [7.94, 8.95, 0.89], "O25": [8.37, 0.71, 9.54], "O26": [5.53, 4.9, 7.53], "O27": [2.99, 2.26, 8.83], "O28": [9.39, 0.52, 3.33], "O29": [6.64, 1.1, 11.92], "O30": [5.51, 8.12, 3.34], "O31": [0.7, 2.22, -0.08], "O32": [1.08, 6.11, 1.84], "O33": [-0.35, 8.97, 4.67], "O34": [5.81, 2.56, 5.43], "O35": [0.27, 5.18, 10.81], "O36": [4.89, 10.85, 6.35], "O37": [9.27, 5.97, 3.02], "O38": [9.59, -0.06, 0.45], "O39": [6.35, 5.49, 1.85], "O40": [11.61, 1.63, 8.48], "O41": [9.11, 3.28, -0.02], "O42": [0.09, 5.55, 8.01], "O43": [2.23, 10.83, 8.69], "O44": [5.15, 9.82, 0.6], "O45": [5.81, 1.82, 8.56], "O46": [5.98, 4.23, 10.79], "O47": [6.59, 8.0, 6.32], "O48": [10.36, 3.0, 2.43], "O49": [-0.21, 10.53, -0.76], "O50": [1.36, 8.22, 7.58], "O51": [3.91, 5.42, 4.12], "O52": [2.92, 2.34, 5.83], "O53": [8.22, 9.22, 4.02], "O54": [7.69, 6.01, 8.68], "O55": [8.14, 9.51, 9.65], "O56": [3.49, 0.3, 3.05], "O57": [7.76, 3.11, 3.06], "O58": [9.33, 6.18, -0.13], "O59": [0.42, 6.11, 4.71], "O60": [4.09, 7.62, 8.34], "O61": [9.28, 5.51, 5.91], "O62": [2.62, 3.92, 0.46], "O63": [9.37, 8.07, 6.42], "Y64": [1.16, 10.48, 4.11], "Y65": [1.22, 10.2, 0.86], "Y66": [7.77, 1.39, 4.68], "Y67": [0.34, 4.14, 1.16], "Y68": [1.62, 0.89, 7.28], "Y69": [4.86, 6.48, 6.02], "Y70": [3.28, 9.46, 7.07], "Y71": [6.36, 11.52, 7.91], "Y72": [11.13, 6.74, 6.16], "Y73": [5.57, 5.92, 9.46], "Y74": [9.8, 5.29, 9.64], "Y75": [4.41, 0.82, 4.96], "Y76": [7.59, 4.46, 6.9], "Y77": [2.62, 1.95, 1.62], "Y78": [8.35, 4.93, 1.28], "Y79": [1.99, 4.41, 4.89], "Y80": [5.32, 0.27, 1.66], "Y81": [4.69, 4.58, 0.61], "Y82": [-2.12, 10.66, 2.46], "Y83": [8.75, 1.7, 1.48], "Y84": [0.02, 1.93, 3.84], "Y85": [0.39, 9.52, 9.13], "Y86": [10.55, 3.02, 7.24], "Y87": [8.13, 7.09, 4.72], "Y88": [9.85, 4.14, 4.25], "Y89": [2.1, 6.53, 0.02], "Y90": [10.53, 0.22, 10.05], "Y91": [3.43, 7.42, 3.22], "Y92": [7.4, 2.61, 10.11], "Y93": [9.57, 10.1, 5.76], "Y94": [7.08, 10.56, -0.57], "Y95": [2.21, 6.3, 8.28], "Y96": [4.32, 3.16, 7.29], "Y97": [4.16, 0.7, 9.82], "Y98": [1.54, 3.42, 10.1], "Y99": [4.05, 8.82, 10.4], "Y100": [8.08, 8.0, 8.1], "Y101": [6.09, 9.63, 4.83], "Y102": [5.78, 4.07, 3.63], "Y103": [9.33, 8.27, 11.15], "Y104": [-0.12, 7.55, 2.96], "Mo105": [6.12, 7.79, 1.3]}}, "gap_in_hse06_ev": 5.4, "gap_in_r2scan_ev": 4.39, "levels": [{"charges": "+3/+2", "above_valence_edge_in_hse06_ev": 2.25, "below_conduction_edge_in_hse06_ev": 3.15, "above_valence_edge_in_r2scan_ev": 1.66}, {"charges": "+2/+1", "above_valence_edge_in_hse06_ev": 3.01, "below_conduction_edge_in_hse06_ev": 2.39, "above_valence_edge_in_r2scan_ev": 2.38}, {"charges": "+1/0", "above_valence_edge_in_hse06_ev": 3.4, "below_conduction_edge_in_hse06_ev": 2.01, "above_valence_edge_in_r2scan_ev": 2.68}, {"charges": "0/−1", "above_valence_edge_in_hse06_ev": 4.9, "below_conduction_edge_in_hse06_ev": 0.51, "above_valence_edge_in_r2scan_ev": 4.0}], "vertical_levels": [{"from_charge": "+3", "to_charge": "+2", "above_valence_edge_in_hse06_ev": 3.47, "below_conduction_edge_in_hse06_ev": 1.93}, {"from_charge": "+2", "to_charge": "+3", "above_valence_edge_in_hse06_ev": 1.04, "below_conduction_edge_in_hse06_ev": 4.37}, {"from_charge": "+2", "to_charge": "+1", "above_valence_edge_in_hse06_ev": 4.26, "below_conduction_edge_in_hse06_ev": 1.14}, {"from_charge": "+1", "to_charge": "+2", "above_valence_edge_in_hse06_ev": 1.6, "below_conduction_edge_in_hse06_ev": 3.8}, {"from_charge": "+1", "to_charge": "0", "above_valence_edge_in_hse06_ev": 4.64, "below_conduction_edge_in_hse06_ev": 0.77}, {"from_charge": "0", "to_charge": "+1", "above_valence_edge_in_hse06_ev": 2.19, "below_conduction_edge_in_hse06_ev": 3.22}, {"from_charge": "−1", "to_charge": "0", "above_valence_edge_in_hse06_ev": 3.67, "below_conduction_edge_in_hse06_ev": 1.74}], "u_by_charge_in_hse06_ev": {"+2": 0.76, "+1": 0.39, "0": 1.5}, "states_in_hse06": [{"charge": "+3", "unpaired_electrons": 0, "lowest_of_the_charges_tried_at_fermi_levels": "below 2.25 eV", "formation_energy_in_r2scan_ev": -1.33, "correction_included_in_hse06_ev": 0.79, "bonds_of_the_added_Mo": "O at 1.77, O at 1.79, O at 1.87, O at 1.91, O at 2.11, O at 2.20 Å", "unpaired_electrons_tried_in_either_method": [0], "starts": {"HSE06": 1, "r²SCAN": 8}, "largest_force_ev_per_angstrom": 0.013, "relaxed_positions_of_atoms_that_moved_over_0.15_angstrom": {"O2": [3.9, 6.86, 1.24], "O4": [5.5, 7.36, 11.14], "O7": [6.79, 5.43, 5.01], "O13": [8.25, -0.42, 6.25], "O16": [0.0, 3.71, 5.31], "O18": [4.0, 8.27, 5.27], "O22": [4.75, 3.05, 1.98], "O24": [7.58, 8.33, 1.17], "O28": [9.43, 0.47, 3.49], "O29": [6.53, 0.97, 12.04], "O30": [5.37, 8.31, 2.93], "O31": [0.57, 2.24, -0.27], "O33": [-0.6, 9.15, 4.4], "O37": [9.29, 5.86, 2.92], "O38": [9.31, -0.45, 0.72], "O39": [6.3, 5.94, 1.79], "O40": [11.65, 1.7, 8.29], "O44": [5.19, 9.57, 0.63], "O46": [6.2, 4.39, 10.95], "O47": [6.72, 7.87, 6.26], "O48": [10.37, 2.82, 2.39], "O53": [8.08, 9.16, 4.08], "O55": [7.82, 9.27, 9.72], "O59": [1.17, 6.61, 4.6], "O61": [9.49, 5.4, 5.82], "O63": [9.57, 8.03, 6.39], "Y65": [1.08, 10.31, 0.85], "Y66": [7.76, 1.24, 4.77], "Y72": [11.31, 6.66, 6.06], "Y74": [9.91, 5.36, 9.54], "Y77": [2.81, 2.07, 1.67], "Y78": [8.25, 5.04, 1.01], "Y80": [5.29, 0.01, 1.73], "Y81": [4.63, 4.74, 0.55], "Y82": [-2.08, 10.56, 2.67], "Y86": [10.6, 3.15, 7.09], "Y87": [8.31, 7.07, 4.71], "Y88": [9.55, 3.96, 4.07], "Y90": [10.62, 0.27, 9.75], "Y91": [3.16, 7.37, 3.37], "Mo105": [5.93, 7.72, 1.34]}}, {"charge": "+2", "unpaired_electrons": 1, "carriers": "on or beside the defect", "lowest_of_the_charges_tried_at_fermi_levels": "above 2.25 eV and below 3.01 eV", "formation_energy_in_r2scan_ev": 0.33, "correction_included_in_hse06_ev": 0.33, "bonds_of_the_added_Mo": "O at 1.79, O at 1.93, O at 1.93, O at 2.01, O at 2.15, O at 2.22 Å", "atoms_with_most_spin": [{"atom": "Mo105", "spin": 0.78}], "unpaired_electrons_tried_in_either_method": [1], "starts": {"HSE06": 1, "r²SCAN": 9}, "largest_force_ev_per_angstrom": 0.02, "relaxed_positions_of_atoms_that_moved_over_0.15_angstrom": {"O2": [3.89, 6.83, 1.25], "O4": [5.49, 7.37, 11.12], "O13": [8.25, -0.43, 6.22], "O16": [-0.01, 3.71, 5.32], "O18": [3.99, 8.26, 5.29], "O22": [4.75, 2.98, 1.97], "O24": [7.64, 8.54, 1.02], "O28": [9.43, 0.43, 3.46], "O30": [5.35, 8.29, 2.95], "O31": [0.6, 2.26, -0.23], "O32": [0.94, 6.12, 1.77], "O33": [-0.7, 9.34, 4.25], "O38": [9.42, -0.33, 0.63], "O39": [6.33, 5.86, 1.8], "O40": [11.65, 1.69, 8.33], "O46": [6.18, 4.37, 10.92], "O47": [6.71, 7.87, 6.26], "O48": [10.37, 2.84, 2.39], "O53": [8.02, 9.13, 4.05], "O55": [7.84, 9.32, 9.64], "O59": [1.1, 6.62, 4.62], "O61": [9.45, 5.38, 5.84], "O63": [9.59, 8.02, 6.31], "Y65": [1.09, 10.3, 0.81], "Y66": [7.76, 1.23, 4.75], "Y72": [11.29, 6.58, 6.13], "Y77": [2.74, 2.04, 1.66], "Y78": [8.24, 5.06, 1.04], "Y80": [5.3, 0.12, 1.71], "Y81": [4.66, 4.73, 0.57], "Y82": [-2.19, 10.5, 2.6], "Y86": [10.59, 3.1, 7.11], "Y88": [9.55, 3.97, 4.09], "Y90": [10.6, 0.27, 9.83], "Y91": [3.17, 7.38, 3.35], "Y100": [8.22, 8.02, 7.96], "Y101": [6.01, 9.53, 4.91], "Mo105": [5.9, 7.77, 1.33]}}, {"charge": "+1", "unpaired_electrons": 2, "carriers": "on or beside the defect", "lowest_of_the_charges_tried_at_fermi_levels": "above 3.01 eV and below 3.40 eV", "formation_energy_in_r2scan_ev": 2.71, "correction_included_in_hse06_ev": 0.1, "bonds_of_the_added_Mo": "O at 1.92, O at 1.98, O at 2.01, O at 2.11, O at 2.15, O at 2.26 Å", "atoms_with_most_spin": [{"atom": "Mo105", "spin": 1.58}], "unpaired_electrons_tried_in_either_method": [0, 2], "starts": {"HSE06": 1, "r²SCAN": 13}, "largest_force_ev_per_angstrom": 0.011, "relaxed_positions_of_atoms_that_moved_over_0.15_angstrom": {"O4": [5.67, 7.45, 10.93], "O18": [3.87, 8.3, 5.24], "O24": [7.73, 8.75, 0.97], "O30": [5.54, 8.18, 3.07], "O39": [6.31, 5.68, 1.82], "O55": [7.96, 9.38, 9.67], "Mo105": [5.99, 7.84, 1.23]}}, {"charge": "0", "unpaired_electrons": 3, "carriers": "on or beside the defect", "lowest_of_the_charges_tried_at_fermi_levels": "above 3.40 eV and below 4.90 eV", "formation_energy_in_r2scan_ev": 5.4, "bonds_of_the_added_Mo": "O at 2.07, O at 2.10, O at 2.15, O at 2.15, O at 2.17, O at 2.29 Å", "atoms_with_most_spin": [{"atom": "Mo105", "spin": 2.37}, {"atom": "O30", "spin": 0.12, "from_the_added_atom_angstrom": 2.1, "bonds": "Mo at 2.07, Y at 2.17, Y at 2.22 Å"}, {"atom": "O4", "spin": 0.1, "from_the_added_atom_angstrom": 2.1, "bonds": "Mo at 2.10, Y at 2.13, Y at 2.14 Å"}], "unpaired_electrons_tried_in_either_method": [1, 3], "starts": {"HSE06": 1, "r²SCAN": 12}, "largest_force_ev_per_angstrom": 0.03, "relaxed_positions_of_atoms_that_moved_over_0.15_angstrom": {"O18": [3.84, 8.31, 5.28], "O24": [7.81, 8.86, 0.94], "O30": [5.62, 8.17, 3.2], "Y78": [8.26, 5.05, 1.21], "Mo105": [5.98, 7.79, 1.21]}}, {"charge": "−1", "unpaired_electrons": 2, "carriers": "on or beside the defect", "lowest_of_the_charges_tried_at_fermi_levels": "above 4.90 eV", "formation_energy_in_r2scan_ev": 9.4, "correction_included_in_hse06_ev": 0.07, "bonds_of_the_added_Mo": "O at 2.11, O at 2.12, O at 2.22, O at 2.24, O at 2.24, O at 2.47 Å", "atoms_with_most_spin": [{"atom": "Mo105", "spin": 1.65}, {"atom": "O30", "spin": 0.1, "from_the_added_atom_angstrom": 2.1, "bonds": "Mo at 2.12, Y at 2.20, Y at 2.25, Y at 2.72 Å"}], "other_minima": [{"uncorrected_energy_over_this_in_hse06_ev": -0.31, "unpaired_electrons": 4, "carriers": "some trapped elsewhere in the film"}], "unpaired_electrons_tried_in_either_method": [0, 2, 4], "starts": {"HSE06": 2, "r²SCAN": 13}, "largest_force_ev_per_angstrom": 0.01, "relaxed_positions_of_atoms_that_moved_over_0.15_angstrom": {"O18": [3.91, 8.37, 5.23], "O30": [5.84, 8.0, 3.29], "O39": [6.19, 5.49, 1.93], "O58": [9.55, 6.19, -0.18], "Y78": [8.21, 5.22, 1.15], "Y91": [3.7, 7.52, 3.12], "Y99": [4.06, 8.81, 10.56], "Mo105": [6.11, 7.61, 1.22]}}]}